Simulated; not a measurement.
{"film": "amorphous InGaZnO₄ of low density (5.24 g/cm³)", "defect": "an oxygen vacancy", "method": "Plane-wave PAW DFT in VASP 6.6.1, with the potentials In_d, Ga_d_GW, Zn, O and H, at 450 eV, in a periodic amorphous cell of about 72 metal atoms, made self-consistent at the one k-point (¼, ¼, ¼). Each run begins with a rough one in PBEsol, which in a charged cell gives a BRMIX warning, as it starts from neutral atoms. Every run is a single point at a structure that r²SCAN relaxed in our DFT code, in a cell that a learned potential had quenched. A defect's structure is a minimum from a search about one site. It needn't be the lowest there, nor its charge the stable one. The cell has one defect for about 100 O, and a uniform background cancels any charge. Its O are matched to the perfect film's by the least movement, which also names any vacant site, and a distance from the defect is from the nearest of that site and its H. r²SCAN and LAK are meta-GGAs, and HSE06 is a screened hybrid. A shift is a core electron's binding energy, as XPS sees it, less its element's mean in the perfect cell. An initial-state shift has no hole, and is that of the depth of r²SCAN's 1s level, for the metals too. A shift with the hole comes from the cost in total energy of taking an electron from one atom's O 1s, In 3d, Ga 2p or Zn 2p shell and out of the cell, while the valence electrons relax, without spin, and the atoms and the other core electrons are held. That cost less the 1s level's depth is set against its mean over eight O, or two atoms of that metal, drawn at random from the perfect cell, and the difference is added to the initial-state shift. A defect's cell is aligned with the perfect one on the levels of the half of the atoms that lie furthest from the defect. The atoms described are any hydroxyl's O, the nearest metal to any H on metal and, where electrons are trapped, the nearby metal or pair of metals whose spheres gain most s electrons in r²SCAN. Beside an H, those must also match the metals that hold the electrons in our DFT code. If that leaves no O or no metal, the most changed one is added, which is that within 4 Å whose 1s level the defect moves most, up or down. In, Ga and Zn count as bonded to O within 2.65, 2.35 and 2.5 Å, and to H within 2.45, 2.2 and 2.25, and H to O within 1.3.", "film's_making": "The film is modelled by 8 cubic, periodic and stoichiometric cells of 168 atoms, with no surface and no hydrogen of their own. A learned potential cooled each from a melt, at 10 K/ps from 1,900 to 700 K, in a swollen box that it then released, which left it less dense, with wider voids. r²SCAN relaxed the cells to zero pressure, though a cube keeps a shear stress of about 1 GPa, and aged them: it put a vacancy (neutral, and +2) or a proton at each O, or a hydride beside each metal atom, relaxed, undid that and relaxed again, and kept any form that was over 0.04 eV lower with no O–O or metal–metal bond. A wider search can still find lower ones. A sputtered or ALD film isn't made so, and its structure may differ.", "known_errors": "An initial-state shift can have the wrong sign beside a defect: in our first 450 or so defects, r²SCAN's hole added 0.4 to 1.0 eV at a hydroxyl, and took 0.3 to 1.0 eV from a metal with trapped electrons, 0.2 ± 0.1 from a hydride's metal and 0.1 ± 0.2 from an O beside a vacancy. Beside a charged defect that was alone, with no free carriers, the shifts would be roughly 0.2 eV higher for each positive charge and lower for each negative one, which can be 100% of them, and that isn't added. The few drawn atoms leave the zero of the shifts with a hole unsure by about 0.04 eV, or 8% of a shift of 0.5 eV. In five defects' cells, a cutoff of 600 eV or four k-points moved r²SCAN's shifts by at most 0.01 eV, or 2% of their mean size. Between gases, such shifts were within about 5% of those of PySCF with all electrons, though each metal had only two or three gases. No larger cell was tried, and no second code has repeated a film.", "lab_check": "Against hydroxyls' measured O 1s shifts in eight crystalline hydroxides and oxyhydroxides, r²SCAN's were 14% (0.16 eV) off on average, mostly too small, which passes our bar of 25%. LAK's and HSE06's were 12% off. In amorphous InGaZnO₄, ZnGa₂O₄ and ZnAl₂O₄, seven separations of O 1s from a metal's line, less the same in that metal's own oxide, were 92% (0.23 eV) off in r²SCAN, which misses that bar, though the sources themselves scatter by 0.1 to 0.3 eV. The shifts of metal–metal bonds in GaSe and InSe had the right sign and were 33% too small, but are too few for a test. No shift at a vacancy or a hydride was checked.", "series": "XPS shifts: oxygen vacancies in amorphous InGaZnO₄ of low density (5.24 g/cm³)", "cell": {"name": "cell 5, site 151", "atoms_with_no_defect": "In24 Ga24 Zn24 O96", "side_Å": 13.19, "film's_density_g/cm³": 5.24}, "charge": "+2", "metals_about_the_vacant_site_in_the_perfect_film": "Ga2Zn", "atoms_within_4_Å_of_the_defect_or_described_below,_by_their_numbers_in_this_cell,_xyz_in_Å": "the vacant site: 0.00 0.00 0.00; O 94: -0.10 1.52 -1.67; Zn 70: 1.38 0.33 -1.82; Ga 25: -1.88 0.68 -1.54; Ga 42: 0.79 0.84 2.42; O 76: -2.16 1.79 -0.03; O 100: 1.32 -1.46 -2.33; O 108: 1.39 -1.07 2.56; O 96: -0.92 0.17 3.02; O 157: 0.04 2.57 1.85; In 10: -0.60 3.19 -0.23; O 137: -1.51 -0.73 -2.88; O 111: -3.20 -0.54 -0.97; O 102: -0.48 -3.35 0.67; O 153: 2.95 1.18 -1.35; O 131: 2.54 1.36 2.00; O 163: 3.25 -1.31 0.13; Ga 44: -0.14 -1.89 -3.35; In 23: -3.00 -0.10 2.53; O 79: -2.28 -2.08 2.43; In 22: -0.37 -1.89 3.47; In 9: 3.86 0.90 0.45", "about_this_form": ["The film doesn't go back once this defect is undone, so its changes include a lasting rearrangement."], "atoms": [{"line": "O 1s of atom 137", "is": "the most changed O within 4 Å", "neighbours_(and_how_many_O_each_metal_has)": "Ga at 1.85 Å (4 O), Ga at 1.99 Å (5 O), In at 2.23 Å (6 O), In at 2.47 Å (5 O)", "from_the_defect_Å": 3.33, "in_the_perfect_film": "Ga at 1.91 Å (4 O), Ga at 1.91 Å (4 O), In at 2.33 Å (5 O), In at 2.42 Å (6 O)", "moved_from_there_Å": 0.35, "initial-state_shift_in_r²SCAN_eV": -0.08, "of_which_the_change_from_the_perfect_film_eV": -0.7, "shift_with_the_hole_eV": {"r²SCAN": -0.01, "LAK": 0.02, "HSE06": 0.03}}, {"line": "Zn 2p of atom 70", "is": "the most changed metal within 4 Å", "neighbours": "O at 1.85, 1.86 and 1.90 Å; nearest metal Ga at 3.10 Å", "from_the_defect_Å": 2.3, "in_the_perfect_film": "O at 1.91, 1.93, 2.00 and 2.04 Å; nearest metal Ga at 2.95 Å", "moved_from_there_Å": 0.31, "initial-state_shift_in_r²SCAN_eV": 0.61, "of_which_the_change_from_the_perfect_film_eV": 0.79, "shift_with_the_hole_eV": {"r²SCAN": 0.51, "LAK": 0.45, "HSE06": 0.57}}], "other_atoms_within_4_Å": {"columns": "the atom (and its neighbours), its distance from the defect in Å, its initial-state shift in r²SCAN, and the change in that from the perfect film, in eV", "rows": ["O 94 (InGaZn2, was In2Zn2) 2.26 0.30 0.67", "Ga 25 (5 O, was 4 O) 2.52 -0.12 -0.43", "Ga 42 (5 O) 2.68 0.57 0.11", "O 76 (In2Ga) 2.81 -0.24 -0.27", "O 100 (InGaZn) 3.05 0.49 0.24", "O 108 (In3Ga) 3.10 0.08 0.11", "O 96 (In2GaZn) 3.17 0.51 -0.08", "O 157 (In2GaZn) 3.17 0.23 0.22", "In 10 (6 O) 3.26 -0.22 0.18", "O 111 (InGa2) 3.39 -0.32 -0.52", "O 102 (InGa2) 3.45 0.11 0.03", "O 153 (In2Zn) 3.46 -0.20 0.42", "O 131 (In3Ga) 3.50 0.17 -0.18", "O 163 (In3Zn) 3.51 -0.06 0.07", "Ga 44 (4 O) 3.85 -0.01 -0.27", "In 23 (5 O) 3.92 0.15 -0.19", "O 79 (In2Ga) 3.93 0.01 0.02", "In 22 (5 O) 3.97 0.17 0.12", "In 9 (5 O) 3.99 -0.01 0.10"]}, "initial-state_shifts_in_r²SCAN_of_the_cell's_95_O": {"mean_change_from_the_perfect_film_of_the_13_within_4_Å_eV": 0.0, "greatest_eV": {"here": 1.23, "at_the_same_sites_in_the_perfect_film": 1.01}, "number_over_+0.8_eV": {"here": 3, "at_the_same_sites_in_the_perfect_film": 1}}, "rough_addition_to_the_shifts_beside_the_defect_if_it_were_alone,_with_no_background_or_free_carriers,_as_a_point_charge_in_the_film's_calculated_static_permittivity_eV": 0.5, "mean_seconds_for_one_hole_on_16_vCPUs,_with_the_last_two_starting_from_r²SCAN's_orbitals": {"the start in PBEsol": 180, "r²SCAN": 363, "LAK": 471, "HSE06": 2623}, "run_times": ["r²SCAN ground state, with core levels and field gradients, in VASP, 2 runs (167 to 168 atoms): 764 to 902 s each on 16 vCPUs (AMD EPYC, Intel Xeon).", "single points with a core hole in r²SCAN, then LAK, then HSE06, in VASP, 2 runs (167 atoms): 3,521 to 3,756 s each on 16 vCPUs (AMD EPYC).", "LAK ground state, with core levels and field gradients, in VASP (167 atoms): 550 s on 16 vCPUs (AMD EPYC).", "HSE06 ground state, with core levels and field gradients, in VASP (167 atoms): 3,988 s on 16 vCPUs (AMD EPYC)."]}